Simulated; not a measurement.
{"formula": "GaSe2", "space_group": "P1", "property": "electronic permittivity and Born charges", "method": {"name": "HSE06 perturbation theory, with the ions held, on the structure from r²SCAN+rVV10", "program": "dft", "known_error": "In our tests of HSE06 on 19 crystals without moments, the electronic permittivity was typically 2% from the measured one, and at worst 35% too low."}, "notes": ["The indices and the reflectance, at normal incidence, hold well below the gap and above the vibrations, and the polarisability is by Clausius and Mossotti's relation. A single permittivity is a mean over directions, and the single index and the reflectance follow from the mean electronic permittivity. The principal indices are listed lowest first, and the birefringence is their spread.", "Tensors have x along a and y in the plane of a and b, and a Born tensor is that of the atom at its site's listed position, with a row for each direction of the field. An element's sites are numbered in the structure's order.", "The structure's stability wasn't tested in HSE06."], "caution": "Some of these results are doubtful; see the notes after them.", "values": {"electronic_permittivity": 7.87, "refractive_index": 2.81, "principal_refractive_indices": [2.451, 2.631, 3.268], "birefringence": 0.818, "reflectance_below_the_gap": 0.225, "electronic_polarisability_Å3_per_formula_unit": 12.4, "electronic_permittivity_tensor": [[7.18, 0.78, -1.37], [0.78, 8.39, -1.8], [-1.37, -1.8, 8.04]], "born_charges_e": [{"site": "Ga1", "mean": 2.78, "tensor": [[2.81, -0.22, -0.58], [-0.2, 2.5, -0.11], [-0.1, -0.19, 3.02]]}, {"site": "Ga2", "mean": 2.75, "tensor": [[2.92, -0.12, -0.14], [-0.33, 2.67, -0.85], [0.05, 0.52, 2.66]]}, {"site": "Se1", "mean": -1.91, "tensor": [[-1.03, -0.32, 0.5], [-0.02, -2.8, 0.44], [0.2, 0.36, -1.89]]}, {"site": "Se2", "mean": 0.06, "tensor": [[-0.23, 0.75, -0.42], [0.71, 0.94, -0.98], [-0.58, -1.57, -0.54]]}, {"site": "Se3", "mean": -1.46, "tensor": [[-1.77, -0.16, 0.41], [-0.13, -1.0, 0.69], [0.23, 0.33, -1.61]]}, {"site": "Se4", "mean": -2.22, "tensor": [[-2.7, 0.07, 0.23], [-0.03, -2.32, 0.81], [0.2, 0.55, -1.64]]}]}, "structure": {"cell": {"a": 3.849, "b": 6.041, "c": 6.901, "alpha": 69.54, "beta": 87.06, "gamma": 81.91}, "sites": [["Ga", "1a", 0, 0, 0], ["Ga", "1a", 0.324, 0.582, 0.739], ["Se", "1a", 0.1234, 0.9949, 0.6667], ["Se", "1a", 0.4014, 0.4863, 0.4292], ["Se", "1a", 0.4973, 0.8919, 0.2387], ["Se", "1a", 0.8427, 0.4184, 0.9709]], "relaxed_in": "r²SCAN+rVV10", "starting_structure": "a calculated one from the Alexandria database"}, "ground_state": {"method": "r²SCAN+rVV10", "program": "dft", "energy_above_hull_meV_per_atom": 82, "magnetic_order": "none"}, "notes_on_the_results": {"notes": ["Where the gap without exact exchange is narrow or closed, as it is here, HSE06's electronic permittivity can be far off.", "The remaining notes are on the crystal's structure and ground state.", "At its size, the gap in r²SCAN+rVV10 is typically 20 to 40% too narrow, by our tests, and can be under half the real one."]}, "run_times": {"this_property": ["HSE06 single point (6 atoms, 60 k-points): 28 s on 16 vCPUs (Intel Xeon).", "HSE06 DFPT permittivity and Born charges with their ground state (6 atoms, 60 k-points, further k-points of its own for the field's response): 4.3 min on 16 vCPUs (Intel Xeon).", "Together these used 76 vCPU-minutes."]}}